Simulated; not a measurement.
{"formula": "La2ScIn", "space_group": "P4/mmm", "property": "orbital make-up of the electronic states", "method": {"name": "r²SCAN, with Löwdin's projections of the states", "program": "our DFT code", "known_error": "In our tests on 61 crystals, our DFT code and VASP agreed within 0.05 eV on a centre and 1 point on a share nine times in ten, but another choice of orbitals often changes a share by 10 to 60% of itself, and typically moves a centre by 0.1 eV, or by 0.3 for an early metal's d and 0.7 for a metal's p."}, "notes": ["Our DFT code projects the states on free atoms' orbitals, made orthogonal by Löwdin's method, and our own script averages over energy, so counts and shares are approximate.", "A shell's centre is the mean energy of the middle 80% of its filled states, over all its element's atoms, and its marks are the means around their 10% and 90% points. Its count includes its share of the bonds, so a formally empty shell has one too.", "Energies are from the Fermi level, and states are counted down to −12 eV, or −17 for La 5d, Sc 3d, In 5s and In 5p. A shell may have gaps between its marks, so its centre is a mean and needn't be a level. Weight in a distant band can pull a mark far out, and the centre too.", "Densities of states are of both spins, and are converged to about 5%, except beside narrow peaks and in dips. Those at the Fermi level are averaged over about 0.1 eV, so beside a steep edge they take in its tail.", "The rest of the states lies in shells that aren't named, such as most elements' outer s, or in no orbital, as between the atoms. Most metals' empty p shells aren't projected on, so their neighbours' counts and shares take in part of that weight.", "The d shells of La and Sc are wide enough to take in part of the neighbours' states, so their weight in the filled states and at the Fermi level can be too high.", "The f shell of La is empty in the free atom, so its count is mixed in from other states, and its weight in the filled states and at the Fermi level depends much on the projection.", "These states are calculated without spin–orbit coupling, which would split In 5p."], "structure": {"cell": {"a": 4.826, "c": 5.062}, "sites": [["La", "2e", 0, 0.5, 0.5], ["Sc", "1a", 0, 0, 0], ["In", "1c", 0.5, 0.5, 0]], "relaxed_in": "r²SCAN", "starting_structure": "a calculated one from the Alexandria database"}, "values": {"filled_shells": {"La 5d": {"electrons_per_atom": 2.5, "centre_eV": -1.18, "lower_mark_eV": -3.7, "upper_mark_eV": -0.2}, "La 4f": {"electrons_per_atom": 0.1, "centre_eV": -0.7, "lower_mark_eV": -2.1, "upper_mark_eV": -0.1}, "Sc 3d": {"electrons_per_atom": 1.6, "centre_eV": -0.77, "lower_mark_eV": -2.8, "upper_mark_eV": -0.1}, "In 5s": {"electrons_per_atom": 1.2, "centre_eV": -5.31, "lower_mark_eV": -5.8, "upper_mark_eV": -4.3}, "In 5p": {"electrons_per_atom": 2.4, "centre_eV": -1.36, "lower_mark_eV": -2.5, "upper_mark_eV": -0.5}}, "states_at_the_fermi_level_per_eV_per_atom": 0.93, "mean_states_per_eV_per_atom_in_ranges_from_the_fermi_level": {"−1.5 to 0 eV": 1.2, "−0.3 to 0 eV": 1.2, "0 to 0.3 eV": 0.84, "0 to 1.5 eV": 1.36}, "shares_at_the_fermi_level_percent": {"La 5d": 52, "Sc 3d": 30, "La 4f": 6, "In 5p": 5, "the rest": 7}, "states_at_the_fermi_level_per_eV_per_atom_of_its_element": {"La 5d": 0.96, "La 4f": 0.11, "Sc 3d": 1.11, "In 5s": 0.004, "In 5p": 0.17}}, "ground_state": {"method": "r²SCAN", "program": "our DFT code", "energy_above_hull_meV_per_atom": 66, "magnetic_order": "none"}, "notes_on_the_results": {"notes": ["Within 1.5 eV of the Fermi level the density of states, per eV and atom and averaged over about 0.1 eV, is highest (1.85) at +1.25 eV. Within 1.5 eV of the Fermi level it is lowest (0.75) at the lower end of that range."]}, "run_times": {"this_property": ["Our DFT code, r²SCAN single point with density of states (4 atoms, 448 k-points, 2,548-point k-mesh for the density of states): 25 s on 4 vCPUs (AMD EPYC)."]}}